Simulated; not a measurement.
{"series": "Exchange of H in SiH2(NEt2)2 with a co-reactant, in the gas", "what_changes": "the co-reactant", "about": "These values are gathered from the members' own records, and the series may have further members that aren't given here. A pair of members is compared in the methods that have both. The methods disagree on it if two put it in opposite orders, each by more than any stated margin, and it's otherwise too close to tell if one is within that margin. Signs are counted likewise. A percentage is null where the mean size is within the margin. Agreement between methods doesn't show that they're right.", "quantities": [{"quantity": "the reaction's enthalpy at 298 K, in kJ/mol", "methods_and_checks": ["Single points, in Gaussian bases, on PBE0-D3(BJ) structures, with shared vibrational and spin–orbit terms. CCSD(T) is in a triple-zeta basis, with MP2's correction to quadruple zeta. A member may never have been made. The check that follows covers only the members that are marked as within it. On 30 measured exchange enthalpies (nearly all the mean, per ligand, of replacing all of a centre's halides, methyls or hydrides with HF or water), ωB97M-V is off by a mean of 5 kJ/mol (11%), and passes the marks that were set beforehand."], "members": [{"member": "HF, which leaves F on the centre and gives H–H", "note": "It's within the check.", "ωB97M-V": -150.4, "PBE0-D3(BJ)": -139.4, "r²SCAN-D4": -156.4, "ωB97M(2)": -148.7, "CCSD(T)": -150.7}, {"member": "NH3, which leaves NH2 on the centre and gives H–H", "note": "It's within the check.", "ωB97M-V": -58.3, "PBE0-D3(BJ)": -52.6, "r²SCAN-D4": -59.8, "ωB97M(2)": -57.0, "CCSD(T)": -58.9}, {"member": "H2O, which leaves OH on the centre and gives H–H", "note": "It's within the check.", "ωB97M-V": -102.9, "PBE0-D3(BJ)": -94.2, "r²SCAN-D4": -107.6, "ωB97M(2)": -101.5, "CCSD(T)": -103.6}], "agreement": {"margin": 4.0, "all methods": {"on_each_member's_sign": {"agree": 3, "disagree": 0}, "on_each_pair's_order": {"agree": 3, "disagree": 0}}, "PBE0-D3(BJ) against ωB97M-V": {"on_each_member's_sign": {"agree": 3, "disagree": 0}, "on_each_pair's_order": {"agree": 3, "disagree": 0}, "mean_difference": 8.47, "mean_absolute_difference_as_percent_of_the_mean_size": 8.2, "mean_absolute_difference_in_changes_between_members_as_percent_of_their_mean_size": 5.8}, "r²SCAN-D4 against ωB97M-V": {"on_each_member's_sign": {"agree": 3, "disagree": 0}, "on_each_pair's_order": {"agree": 3, "disagree": 0}, "mean_difference": -4.07, "mean_absolute_difference_as_percent_of_the_mean_size": 3.9, "mean_absolute_difference_in_changes_between_members_as_percent_of_their_mean_size": 4.9}, "ωB97M(2) against ωB97M-V": {"on_each_member's_sign": {"agree": 3, "disagree": 0}, "on_each_pair's_order": {"agree": 3, "disagree": 0}, "mean_difference": 1.47, "mean_absolute_difference_as_percent_of_the_mean_size": 1.4, "mean_absolute_difference_in_changes_between_members_as_percent_of_their_mean_size": 0.4}, "CCSD(T) against ωB97M-V": {"on_each_member's_sign": {"agree": 3, "disagree": 0}, "on_each_pair's_order": {"agree": 3, "disagree": 0}, "mean_difference": -0.533, "mean_absolute_difference_as_percent_of_the_mean_size": 0.5, "mean_absolute_difference_in_changes_between_members_as_percent_of_their_mean_size": 0.4}}}, {"quantity": "the saddle point's enthalpy over the separate reactants at 298 K, in kJ/mol", "methods_and_checks": ["Single points, in Gaussian bases, on PBE0-D3(BJ) structures, with shared vibrational and spin–orbit terms. CCSD(T) is in a triple-zeta basis, with MP2's correction to quadruple zeta. A member may never have been made. The check that follows covers only the members that are marked as within it. A check on 9 measured activation energies (of β-hydride elimination from alkyls of B, Al and Ga, and of the decay of SiH4, Si2H6 and GeH4) missed its marks, as only 5 gave a saddle in PBE0. With ωB97M-V added for such saddles, 9 of the same cases give one, and ωB97M-V is off by a mean of 10 kJ/mol (6.3%), and most on Si2H6, whose saddle lies under its products. Its changes between like molecules are 83% off, and too few are clear for a verdict. Any complex of the two reactants isn't calculated here. Where a Lewis acid meets a base such as NH3 or H2O, the barrier from their complex can be higher by 100 kJ/mol or more."], "members": [{"member": "HF, which leaves F on the centre and gives H–H", "ωB97M-V": 95.2, "PBE0-D3(BJ)": 89.8, "r²SCAN-D4": 80.8, "ωB97M(2)": 100.6, "CCSD(T)": 106.0}, {"member": "NH3, which leaves NH2 on the centre and gives H–H", "ωB97M-V": 137.8, "PBE0-D3(BJ)": 124.1, "r²SCAN-D4": 122.6, "ωB97M(2)": 141.9, "CCSD(T)": 143.1}, {"member": "H2O, which leaves OH on the centre and gives H–H", "ωB97M-V": 115.9, "PBE0-D3(BJ)": 107.7, "r²SCAN-D4": 101.7, "ωB97M(2)": 120.1, "CCSD(T)": 122.5}], "agreement": {"margin": 4.0, "all methods": {"on_each_member's_sign": {"agree": 3, "disagree": 0}, "on_each_pair's_order": {"agree": 3, "disagree": 0}}, "PBE0-D3(BJ) against ωB97M-V": {"on_each_member's_sign": {"agree": 3, "disagree": 0}, "on_each_pair's_order": {"agree": 3, "disagree": 0}, "mean_difference": -9.1, "mean_absolute_difference_as_percent_of_the_mean_size": 7.8, "mean_absolute_difference_in_changes_between_members_as_percent_of_their_mean_size": 19.5}, "r²SCAN-D4 against ωB97M-V": {"on_each_member's_sign": {"agree": 3, "disagree": 0}, "on_each_pair's_order": {"agree": 3, "disagree": 0}, "mean_difference": -14.6, "mean_absolute_difference_as_percent_of_the_mean_size": 12.6, "mean_absolute_difference_in_changes_between_members_as_percent_of_their_mean_size": 2.3}, "ωB97M(2) against ωB97M-V": {"on_each_member's_sign": {"agree": 3, "disagree": 0}, "on_each_pair's_order": {"agree": 3, "disagree": 0}, "mean_difference": 4.57, "mean_absolute_difference_as_percent_of_the_mean_size": 3.9, "mean_absolute_difference_in_changes_between_members_as_percent_of_their_mean_size": 3.1}, "CCSD(T) against ωB97M-V": {"on_each_member's_sign": {"agree": 3, "disagree": 0}, "on_each_pair's_order": {"agree": 3, "disagree": 0}, "mean_difference": 7.57, "mean_absolute_difference_as_percent_of_the_mean_size": 6.5, "mean_absolute_difference_in_changes_between_members_as_percent_of_their_mean_size": 12.9}}}]}